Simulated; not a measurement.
{"formula": "MgP2", "space_group": "P4_32_12", "property": "point defect", "of": {"defect": "P vacancy", "site": ["P", "8b", 0.0191, 0.0225, 0.6272]}, "method": {"name": "DD-RSH-CAM supercell at one k-point, with the atoms held where r²SCAN left them after a search in PBEsol, and corrected for its size", "program": "VASP 6.6.1, with our DFT code for the band gap and the permittivities, and pydefect 0.10.1 for the correction"}, "notes": ["Only the nearest neighbours are listed, so longer bonds may be left out.", "The remaining notes are on the crystal's structure and ground state.", "The gap in r²SCAN is typically 20 to 30% too narrow, by our tests."], "caution": "Some of these results are doubtful; see the notes after them.", "structure": {"cell": {"a": 5.31, "c": 19.639}, "sites": [["Mg", "8b", 0.1256, 0.3535, 0.1991], ["P", "8b", 0.0191, 0.0225, 0.6272], ["P", "8b", 0.196, 0.7199, 0.436]], "relaxed_in": "r²SCAN", "starting_structure": "a guess, made by putting other elements into another crystal's structure, and relaxing or resizing it with learned potentials"}, "values": {"host_band_gap_eV": 2.41, "stable_charges": [1, 0, -1], "transition_levels": [{"charges": "+1/0", "above_valence_band_eV": 1.39, "below_conduction_band_eV": 1.02}, {"charges": "0/-1", "above_valence_band_eV": 1.47, "below_conduction_band_eV": 0.94}]}, "ground_state": {"method": "r²SCAN", "program": "our DFT code", "energy_above_hull_meV_per_atom": 60, "magnetic_order": "none"}, "notes_on_the_results": {"notes": ["Charges from +3 to −1 were calculated, in a supercell of 96 atoms whose images lie 10.6 Å apart. There, at one mean-value k-point, away from Γ, VASP relaxed 15 defect structures with PBEsol, and then, with r²SCAN, the best at each charge that the defect held. A relaxation stops, often at its first step in the second functional, once it is predicted to gain under 4 meV more in the first or 8 meV in the second, and that gain is counted. One that runs out of steps may have up to 50 meV left. The size correction (after Kumagai and Oba) uses a static permittivity of 8.1 to 8.8 by axis. Of two sites it is on the one that is lowest at a charge of +1, by 0.00 eV in PBEsol. Its other charges were started only there, and on another site its levels may differ.", "VASP then ran DD-RSH-CAM on three of the defect's structures and on the perfect cell, with the atoms held. Those are the states that were stable in r²SCAN or might become so, and the hybrid hasn't tested any other charge. The valence-band top is the perfect cell's highest level, moved by r²SCAN's step from its k-point to the true top, and the gap of 2.4 eV is DD-RSH-CAM's by our DFT code. DD-RSH-CAM's share of exact exchange falls from 100% at short range to 14% at long range, which is the inverse of the crystal's electronic permittivity, and is half way between at 0.4 Å.", "As the Fermi level rises through the gap, the defect's charge goes from +1 to 0, then −1. (+1/0) lies 1.39 eV above the valence-band top and 1.02 eV below the conduction-band bottom. (0/−1) lies 1.47 eV above the valence-band top and 0.94 eV below the conduction-band bottom.", "Counting from the valence-band top, the study from r²SCAN's energies, in HSE06's gap of 2.2 eV, has (+1/0) at 1.13 eV; (0/−1) at 1.27 eV. That puts (+1/0) 1.02 eV and (0/−1) 0.89 eV below HSE06's conduction-band bottom.", "At a charge of +1, one P atom nearby moves 1.0 Å, to lie between two empty sites, and then has 2 P at 2.27 to 2.32 Å. At a charge of 0, with one unpaired electron and 53% of the atoms' spin on one P, its 2 nearest P (at first 2.17 to 2.22 Å away) move by 0.1 to 0.5 Å inwards, and its 2 nearest Mg (at first 2.57 Å away) move by up to 0.2 Å inwards. At a charge of −1, its 2 nearest P (at first 2.17 to 2.22 Å away) move about 0.25 Å inwards, and its 2 nearest Mg (at first 2.57 Å away) move about 0.55 Å inwards.", "The charge 0 is stable by only 0.04 eV, which is within this method's error, so it may not be stable at all."], "on_the_method": {"known_error": "This sort of defect wasn't checked systematically, but donors' levels deeper than 0.1 eV were 0.4 eV from measured ones on average, and anion vacancies' 0.2 eV."}}, "run_times": {"this_property": ["Our DFT code, r²SCAN DFPT permittivity and Born charges with their ground state (24 atoms, 32 k-points, further k-points of its own for the field's response): 59 s on 16 vCPUs (AMD EPYC).", "Our DFT code, RPA@r²SCAN dielectric matrix at one q-point with its ground state (24 atoms, 2 k-points, 2,310 empty bands, 100 eV screening cutoff): 1.8 min on 16 vCPUs (AMD EPYC).", "Our DFT code, DD-RSH-CAM single point (24 atoms, 18 k-points): 1.9 min on 16 vCPUs (AMD EPYC).", "Our DFT code, DD-RSH-CAM's screened stand-in single point with band energies (24 atoms, 18 k-points, bands at 3 k-points): 2.9 min on 16 vCPUs (AMD EPYC).", "Our DFT code, r²SCAN single point (24 atoms, 18 k-points): 14 s on 4 vCPUs (AMD EPYC).", "Our DFT code, HSE06 single point with band energies (24 atoms, 18 k-points, bands at 3 k-points): 2.5 min on 16 vCPUs (Intel Xeon).", "Our DFT code, r²SCAN single point with band energies (24 atoms, 36 k-points, bands at 4 k-points): 16 s on 4 vCPUs (AMD EPYC).", "Our DFT code, r²SCAN DFPT Γ-point phonons, permittivity and Born charges with their ground state (24 atoms, 32 k-points, further k-points of its own for the field's response): 2.0 min on 16 vCPUs (AMD EPYC).", "pydefect, finite-size charge corrections, 16 runs: 3 to 4 s each on 4 vCPUs (AMD EPYC), summing to 50 s.", "Its runs, timed or not, include those on the perfect crystal, and the semilocal search for the defect's structures."]}}